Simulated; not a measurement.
{"formula": "Ti3TeS8", "space_group": "R-3m", "property": "spin–orbit splittings at the band edges", "method": {"name": "r²SCAN with spin–orbit coupling", "program": "dft", "known_error": "In our tests on 11 semiconductors with no atom heavier than tellurium, r²SCAN's split-off energies were typically 5% under the measured ones (in Carrier and Wei, arXiv:cond-mat/0403409), while its gaps are usually too narrow, and its spin splittings have had only one test against measurement (Sakano et al., arXiv:1205.3005)."}, "notes": ["The bands, and so the gap, were made self-consistent with spin–orbit coupling, with no atom moved.", "The crystal has an inversion, which with time reversal keeps every level twofold, so no band's spins are split.", "Coordinates of k are in the reciprocal axes of the conventional cell.", "The remaining notes are on the crystal's structure and ground state.", "Without spin–orbit coupling, a narrow gap in r²SCAN+rVV10 of a compound of Sb, Te, Hg or Tl can be too wide as well as too narrow."], "structure": {"cell": {"a": 7.069, "c": 17.687}, "sites": [["Ti", "9d", 0.5, 0, 0.5], ["Te", "3b", 0, 0, 0.5], ["S", "6c", 0, 0, 0.2442], ["S", "18h", 0.1582, 0.8418, 0.0871]], "relaxed_in": "r²SCAN+rVV10", "starting_structure": "a calculated one from the Alexandria database"}, "values": {"r²SCAN_gap_without_the_coupling_eV": 0.61, "r²SCAN_gap_with_the_coupling_eV": 0.6, "valence_top_at": "zone-boundary point k = (0, 0.5, 1)", "conduction_bottom_at": "Γ", "valence_spin_splitting_meV": 0, "valence_spin_splitting_coefficient_α_eV_Å": 0, "conduction_spin_splitting_meV": 0, "conduction_spin_splitting_coefficient_α_eV_Å": 0}, "ground_state": {"method": "r²SCAN+rVV10", "program": "dft", "energy_above_hull_meV_per_atom": 60, "magnetic_order": "none"}, "notes_on_the_results": {"notes": ["Without the coupling, neither edge is a threefold level that lies clear of the other bands, so no split-off energy is given.", "The remaining notes are on the crystal's structure and ground state.", "The crystal's relaxation began in space group C2/m with 12 atoms in the primitive cell, and ended within 0.03 Å of the higher symmetry of space group R-3m."]}, "run_times": {"this_property": ["r²SCAN single point, 2 runs (12 atoms): 8 s (48 k-points) and 13 s (144 k-points) on 4 vCPUs (AMD EPYC).", "r²SCAN single point with band energies, 2 runs (12 atoms, 108 k-points): 11 s (bands at 57 k-points) and 16 s (bands at 145 k-points) on 16 vCPUs (AMD EPYC).", "r²SCAN+SOC single point with band energies (12 atoms, 4×4×4 k-mesh, with a search for the band edges over many further k-points): 13 s on 16 vCPUs (AMD EPYC).", "Together these used 12 vCPU-minutes."]}}